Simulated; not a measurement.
{"formula": "Ba6Sb2PS", "space_group": "P2_1/c", "property": "orbital make-up of the electronic states", "method": {"name": "r²SCAN+rVV10, with Löwdin's projections of the states", "program": "our DFT code", "known_error": "In our tests on 61 crystals, our DFT code and VASP agreed within 0.05 eV on a centre and 1 point on a share nine times in ten, but another choice of orbitals often changes a share by 10 to 60% of itself, and typically moves a centre by 0.1 eV, or by 0.3 for an early metal's d and 0.7 for a metal's p."}, "notes": ["Our DFT code projects the states on free atoms' orbitals, made orthogonal by Löwdin's method, and our own script averages over energy, so counts and shares are approximate.", "A shell's centre is the mean energy of the middle 80% of its filled states, over all its element's atoms, and its marks are the means around their 10% and 90% points. Its count includes its share of the bonds, so a formally empty shell has one too.", "Energies are from the Fermi level, and states are counted down to −17 eV. A shell may have gaps between its marks, so its centre is a mean and needn't be a level. Weight in a distant band can pull a mark far out, and the centre too.", "Densities of states are of both spins, and are converged to about 5%, except beside narrow peaks and in dips. Those at the Fermi level are averaged over about 0.1 eV, so beside a steep edge they take in its tail.", "The rest of the states lies in shells that aren't named, such as most elements' outer s, or in no orbital, as between the atoms. Most metals' empty p shells aren't projected on, so their neighbours' counts and shares take in part of that weight.", "The empty d shell of Ba is projected on for the shares, and not for the counts.", "The d shell of Ba is wide enough to take in part of the neighbours' states, so its weight at the Fermi level can be too high.", "These states are calculated without spin–orbit coupling, which would split Ba 5p and Sb 5p."], "caution": "The crystal's structure or ground state is in some doubt; see the notes after the results.", "structure": {"cell": {"a": 7.86, "b": 9.018, "c": 13.994, "beta": 123.88}, "sites": [["Ba", "4e", 0.1229, 0.0462, 0.2499], ["Ba", "4e", 0.2377, 0.6927, 0.0614], ["Ba", "4e", 0.3866, 0.1873, 0.0636], ["Sb", "4e", 0.2939, 0.097, 0.7483], ["P", "2a", 0, 0, 0], ["S", "2d", 0.5, 0, 0.5]], "relaxed_in": "r²SCAN+rVV10", "starting_structure": "a calculated one from the Alexandria database"}, "values": {"filled_shells": {"Ba 5p": {"electrons_per_atom": 6.0, "centre_eV": -14.41, "lower_mark_eV": -14.7, "upper_mark_eV": -14.0}, "Sb 5s": {"electrons_per_atom": 1.8, "centre_eV": -8.8, "lower_mark_eV": -8.9, "upper_mark_eV": -8.7}, "Sb 5p": {"electrons_per_atom": 4.9, "centre_eV": -2.0, "lower_mark_eV": -2.6, "upper_mark_eV": -1.6}, "P 3p": {"electrons_per_atom": 5.0, "centre_eV": -1.95, "lower_mark_eV": -3.1, "upper_mark_eV": -1.5}, "S 3p": {"electrons_per_atom": 5.5, "centre_eV": -3.79, "lower_mark_eV": -3.9, "upper_mark_eV": -3.1}}, "states_at_the_fermi_level_per_eV_per_atom": 0.36, "mean_states_per_eV_per_atom_in_ranges_from_the_fermi_level": {"−1.5 to 0 eV": 0.12, "−0.3 to 0 eV": 0.31, "0 to 0.3 eV": 0.42, "0 to 1.5 eV": 0.84}, "shares_at_the_fermi_level_percent": {"Ba 5d": 72, "Sb 5p": 6, "P 3p": 2, "S 3p": 1, "Sb 5s": 1, "the rest": 19}, "states_at_the_fermi_level_per_eV_per_atom_of_its_element": {"Ba 5d": 0.43, "Sb 5s": 0.011, "Sb 5p": 0.099, "P 3p": 0.062, "S 3p": 0.03}}, "ground_state": {"method": "r²SCAN+rVV10", "program": "our DFT code", "energy_above_hull_meV_per_atom": 68, "magnetic_order": "ferromagnetic", "kind_of_order_is_decided_in_this_method": false}, "notes_on_the_results": {"notes": ["Within 1.5 eV of the Fermi level the density of states, per eV and atom and averaged over about 0.1 eV, is highest (1.34) at +0.60 eV. It stays above half of that from +0.33 to +1.23 eV. Unaveraged, it is under 0.002, as in a gap or a very light band, from about −1.38 to −0.58 eV.", "The remaining notes are on the crystal's structure and ground state.", "DFT often gives a metal weak moments that the real one lacks, so this one's may not be real."]}, "run_times": {"this_property": ["Our DFT code, r²SCAN+rVV10 single point with density of states, 2 runs (20 atoms, 60 k-points, 432-point k-mesh for the density of states, spin-polarised): 7.6 to 7.7 min each on 16 vCPUs (AMD EPYC).", "Of these, the runs added for the analysis of the shells (methods run: r²SCAN+rVV10) used 2.0 vCPU-hours.", "Of these, the runs added for the analysis of the Fermi level (methods run: r²SCAN+rVV10) used 2.0 vCPU-hours.", "A calculation may also rest on runs that weren't added for it."]}}